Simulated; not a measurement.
{"formula": "TlMnPuBr6", "space_group": "P-31c", "property": "magnetic ground state among collinear orders", "method": {"name": "r²SCAN+U (U = 1.7 eV on Mn and 1 eV on Pu)", "program": "dft", "known_error": "On oxides and halides with a U in our tests, it told rightly whether a magnet has a net moment or is an antiferromagnet in 158 of 184, missed measured ordered moments by 0.3 μB on average, and gave an order to 10 of 11 that really have none."}, "notes": ["The moments are spins alone, and a site's is that within a sphere whose radius is about 0.4 of its atom's shortest bond.", "The values with spin–orbit coupling rest on a further run, with no atom moved and the spins started along c. All the others leave it out. A small change in an actinide's spin doesn't show that the coupling matters little.", "The moments on plutonium are the spins alone, without the orbital moment, which opposes the spin and is usually as large or larger. The real moments on plutonium, and their order, may be quite different, or they may vanish. With five 5f electrons plutonium's real moment is about 1 μB at most, and with six it is zero, so a larger spin here doesn't mean a larger real moment.", "In our tests on five chlorides and bromides, the gap in r²SCAN with a U was up to 1.5 eV too narrow.", "With spin–orbit coupling a gap in r²SCAN+U is usually too narrow, so it needn't be nearer the real one than the gap without."], "caution": "Some of these results are doubtful; see the notes after them.", "values": {"magnetic_order": "antiferromagnetic", "kind_of_order_is_decided_in_this_method": true, "net_moment_μB_per_formula_unit": 0.0, "site_moments_μB": {"Mn": [4.57, -4.57], "Pu": [4.81, -4.81], "Br": [0.04, -0.04]}, "with_spin_orbit": {"sizes_of_spin_moments_μB": {"Mn": 4.57, "Pu": 4.65}}, "without_it_on_the_same_k_points": {"sizes_of_spin_moments_μB": {"Mn": 4.57, "Pu": 4.81}}, "list_of_orders": [{"order": "the ground state's order (spins opposed in all of the Mn–Pu pairs at 4.19 Å, all at 4.20 Å and none at 7.12 Å)", "energy_meV_per_magnetic_atom": -0.8}, {"order": "spins opposed in all of the Mn–Pu pairs at 4.19 Å, all at 4.20 Å and half at 7.12 Å", "energy_meV_per_magnetic_atom": -0.7}, {"order": "Mn opposed to Pu (spins opposed in all of the Mn–Pu pairs at 4.19 Å, all at 4.20 Å and all at 7.12 Å)", "energy_meV_per_magnetic_atom": -0.6}, {"order": "spins opposed in all of the Mn–Pu pairs at 4.19 Å, half at 4.20 Å and all at 7.12 Å", "energy_meV_per_magnetic_atom": -0.5}, {"order": "parallel spins", "energy_meV_per_magnetic_atom": 0}]}, "structure": {"cell": {"a": 7.262, "c": 14.254}, "sites": [["Tl", "2b", 0, 0, 0], ["Mn", "2c", "1/3", "2/3", 0.25], ["Pu", "2d", "2/3", "1/3", 0.25], ["Br", "12i", 0.0186, 0.3771, 0.1384]], "relaxed_in": "r²SCAN+U (U = 1.7 eV on Mn and 1 eV on Pu)", "starting_structure": "a calculated one from the Alexandria database"}, "ground_state": {"method": "r²SCAN+U", "program": "dft", "energy_above_hull_meV_per_atom": 29}, "notes_on_the_results": {"notes": ["By their coarse meshes of k-points, the list's energies can be several meV off.", "The lowest orders that were compared lie within 1 meV per magnetic atom of each other, so in this method the crystal would order only below about 10 K, if at all, unless other pairs of spins couple more strongly.", "Spins are opposed in all of the Mn–Pu pairs at 4.19 Å. The spins form alternating (100) layers, 2.1 to 4.2 Å apart.", "This is the lowest state found from 19 collinear starts. The list's distances and energies, per Mn or Pu atom, are from rougher runs with fewer k-points, on the structure relaxed from parallel spins. With the two compared states relaxed and with the full k-points, this state lies 0.9 meV per Mn or Pu atom below parallel spins. The list leaves out further states, from −0.5 up.", "An order of the f orbitals strains the crystal by up to 0.2% and shifts atoms by up to 0.02 Å, which is averaged out in the structure that is given.", "The electrons with a U may settle in several states, and this is the lowest that a search found in this cell. The orbitals with a U have less symmetry than the starting structure, and the atoms were free to follow. A run that starts from free atoms' orbitals, with high parallel spins, ends instead in another insulating state. That lies 14 meV per atom above the lowest state that a search of the orbitals finds, with both on a starting guess that a learned potential had relaxed and DFT hadn't."]}}